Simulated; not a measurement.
{"formula": "Rh2InSn", "space_group": "I4/mmm", "property": "orbital make-up of the electronic states", "method": {"name": "r²SCAN, with Löwdin's projections of the states", "program": "our DFT code", "known_error": "In our tests on 61 crystals, our DFT code and VASP agreed within 0.05 eV on a centre and 1 point on a share nine times in ten, but another choice of orbitals often changes a share by 10 to 60% of itself, and typically moves a centre by 0.1 eV, or by 0.3 for an early metal's d and 0.7 for a metal's p."}, "notes": ["Our DFT code projects the states on free atoms' orbitals, made orthogonal by Löwdin's method, and our own script averages over energy, so counts and shares are approximate.", "A shell's centre is the mean energy of the middle 80% of its filled states, over all its element's atoms, and its marks are the means around their 10% and 90% points. Its count includes its share of the bonds, so a formally empty shell has one too.", "Energies are from the Fermi level, and states are counted down to −12 eV, or −17 for In 5s, In 5p, Sn 5s and Sn 5p. A shell may have gaps between its marks, so its centre is a mean and needn't be a level. Weight in a distant band can pull a mark far out, and the centre too.", "Densities of states are of both spins, and are converged to about 5%, except beside narrow peaks and in dips. Those at the Fermi level are averaged over about 0.1 eV, so beside a steep edge they take in its tail.", "The rest of the states lies in shells that aren't named, such as most elements' outer s, or in no orbital, as between the atoms. Most metals' empty p shells aren't projected on, so their neighbours' counts and shares take in part of that weight.", "These states are calculated without spin–orbit coupling, which would split In 5p and Sn 5p."], "structure": {"cell": {"a": 4.369, "c": 6.985}, "sites": [["Rh", "4d", 0, 0.5, 0.25], ["In", "2a", 0, 0, 0], ["Sn", "2b", 0, 0, 0.5]], "relaxed_in": "r²SCAN", "starting_structure": "a calculated one from the Open Quantum Materials Database"}, "values": {"filled_shells": {"Rh 4d": {"electrons_per_atom": 8.5, "centre_eV": -2.74, "lower_mark_eV": -4.9, "upper_mark_eV": -1.3}, "In 5s": {"electrons_per_atom": 1.0, "centre_eV": -7.14, "lower_mark_eV": -10.0, "upper_mark_eV": -3.3}, "In 5p": {"electrons_per_atom": 2.0, "centre_eV": -4.66, "lower_mark_eV": -9.4, "upper_mark_eV": -1.5}, "Sn 5s": {"electrons_per_atom": 1.2, "centre_eV": -8.77, "lower_mark_eV": -10.6, "upper_mark_eV": -3.9}, "Sn 5p": {"electrons_per_atom": 2.5, "centre_eV": -4.66, "lower_mark_eV": -7.7, "upper_mark_eV": -1.7}}, "states_at_the_fermi_level_per_eV_per_atom": 0.43, "mean_states_per_eV_per_atom_in_ranges_from_the_fermi_level": {"−1.5 to 0 eV": 0.45, "−0.3 to 0 eV": 0.39, "0 to 0.3 eV": 0.67, "0 to 1.5 eV": 0.44}, "shares_at_the_fermi_level_percent": {"Rh 4d": 61, "Sn 5p": 12, "In 5p": 10, "Sn 5s": 7, "In 5s": 5, "the rest": 5}, "states_at_the_fermi_level_per_eV_per_atom_of_its_element": {"Rh 4d": 0.53, "In 5s": 0.08, "In 5p": 0.18, "Sn 5s": 0.11, "Sn 5p": 0.21}}, "ground_state": {"method": "r²SCAN", "program": "our DFT code", "energy_above_hull_meV_per_atom": 81, "magnetic_order": "none"}, "notes_on_the_results": {"notes": ["Within 1.5 eV of the Fermi level the density of states, per eV and atom and averaged over about 0.1 eV, is highest (0.85) at +0.25 eV. It stays above half of that from −0.03 to +0.58 eV. Within 1.5 eV of the Fermi level it is lowest (0.27) at +1.35 eV."]}, "run_times": {"this_property": ["Our DFT code, r²SCAN single point with density of states (4 atoms, 10×10×10 k-mesh, 19×19×19 k-mesh for the density of states): 36 s on 4 vCPUs (AMD EPYC)."]}}